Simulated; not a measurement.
{"formula": "LaCu3Co4O12", "space_group": "Im-3", "property": "effective masses", "method": {"name": "r²SCAN+U without spin–orbit coupling or phonons, as the bare bands' conductivity masses, averaged over each edge's carriers at 300 K", "program": "The DFT code and BoltzTraP2 26.3.1"}, "notes": ["The distance to the next band is the least at one k-point, among the states within 0.1 eV of the edge.", "Coordinates of k are in the reciprocal axes of the conventional cell.", "The remaining notes are on the crystal's structure and ground state.", "r²SCAN binds monovalent Cu in oxides too weakly against divalent Cu and the metal, by about 0.1 eV for each Cu atom in our test against measurement. So it makes Cu₂O unstable against CuO and Cu, though the real one is stable.", "In a compound of low-spin Fe, Co or Ni without moments, the gap in r²SCAN+U can be too wide as well as too narrow."], "caution": "Some of these results are doubtful; see the notes after them.", "structure": {"cell": {"a": 7.153}, "sites": [["La", "2a", 0, 0, 0], ["Cu", "6b", 0, 0.5, 0.5], ["Co", "8c", 0.25, 0.25, 0.25], ["O", "24g", 0, 0.1766, 0.3113]], "relaxed_in": "r²SCAN+U (U = 2.3 eV on Co)", "starting_structure": "a calculated one from the Alexandria database"}, "values": {"electron_mass_mₑ": 1.7, "electron_density_of_states_mass_mₑ": 4.1, "effective_density_of_conduction_states_at_300_K_per_cm3": 2.1e+20, "conduction_bottom_at": "Γ", "distance_to_the_next_conduction_band_eV": 0.0, "hole_mass_mₑ": 7.1, "hole_density_of_states_mass_mₑ": 17, "effective_density_of_valence_states_at_300_K_per_cm3": 1.7e+21, "valence_top_at": "near k = (0.3, 0, 0)", "distance_to_the_next_valence_band_eV": 0.0}, "ground_state": {"method": "r²SCAN+U", "program": "dft", "energy_above_hull_meV_per_atom": 15, "magnetic_order": "none"}, "notes_on_the_results": {"notes": ["Three bands meet at the conduction bottom.", "With spin–orbit coupling the valence top is at Γ, so the holes' masses may differ from these.", "The gap of these bands, 0.87 eV, is well under HSE06's with spin–orbit coupling, 2.11, but HSE06 can overstate the gaps of such compounds, so either may be the nearer."], "on_the_method": {"known_error": "We have no test on bands as narrow as its holes', whose masses depend strongly on the functional and the U, and whose real carriers often hop as small polarons."}}, "run_times": {"this_property": ["r²SCAN+U single point with band energies, 5 runs (20 atoms, 6×6×6 k-mesh): from 13 s (bands at 51 k-points) to 27 s (bands at 320 k-points) on 16 vCPUs (AMD EPYC), summing to 1.8 min.", "r²SCAN+U single point with band energies, 2 runs (20 atoms, 6×6×6 k-mesh): 28 s (bands at 1 k-point) and 30 s (bands at 14 k-points) on 4 vCPUs (AMD EPYC).", "BoltzTraP2, band interpolation and Boltzmann transport (20 atoms, 9 bands, 565 irreducible k-points): 31 s on 4 vCPUs (AMD EPYC).", "Together these used 35 vCPU-minutes."]}}